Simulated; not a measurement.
{"formula": "La2Ti3O9", "space_group": "C2/m", "property": "orbital make-up of the electronic states", "method": {"name": "r²SCAN, with Löwdin's projections of the states", "program": "our DFT code", "known_error": "In our tests on 61 crystals, our DFT code and VASP agreed within 0.05 eV on a centre and 1 point on a share nine times in ten, but another choice of orbitals often changes a share by 10 to 60% of itself, and typically moves a centre by 0.1 eV, or by 0.3 for an early metal's d and 0.7 for a metal's p."}, "notes": ["Our DFT code projects the states on free atoms' orbitals, made orthogonal by Löwdin's method, and our own script averages over energy, so counts and shares are approximate.", "A shell's centre is the mean energy of the middle 80% of its filled states, over all its element's atoms, and its marks are the means around their 10% and 90% points. Its count includes its share of the bonds, so a formally empty shell has one too.", "What a shell has below the lowest energy that is counted, as in the 2s bands of N, O and F, is left out, so its count can be short.", "Energies are from the valence-band top, and states are counted down to −12 eV. A shell may have gaps between its marks, so its centre is a mean and needn't be a level. Weight in a distant band can pull a mark far out, and the centre too.", "The shares of the highest filled and the lowest empty state are means over any states that are degenerate with them. Those within 0.3 eV can differ, since a flatter band nearby can outweigh that state.", "The rest of the states lies in shells that aren't named, such as most elements' outer s, or in no orbital, as between the atoms. Most metals' empty p shells aren't projected on, so their neighbours' counts and shares take in part of that weight.", "The d shell of La is wide enough to take in part of the neighbours' states, so its weight in the filled states can be too high.", "The f shell of La is empty in the free atom, so its count is mixed in from other states, and its weight in the filled states depends much on the projection.", "The remaining notes are on the crystal's structure and ground state.", "The gap in r²SCAN is typically 20 to 30% too narrow, by our tests."], "values": {"filled_shells": {"La 5d": {"electrons_per_atom": 1.1, "centre_eV": -2.78, "lower_mark_eV": -4.2, "upper_mark_eV": -0.9}, "La 4f": {"electrons_per_atom": 0.2, "centre_eV": -1.64, "lower_mark_eV": -3.6, "upper_mark_eV": -0.4}, "Ti 3d": {"electrons_per_atom": 1.9, "centre_eV": -3.35, "lower_mark_eV": -4.3, "upper_mark_eV": -1.6}, "O 2p": {"electrons_per_atom": 4.9, "centre_eV": -2.25, "lower_mark_eV": -4.1, "upper_mark_eV": -0.5}}, "shares_within_0.3_eV_of_the_valence_band_top_percent": {"O 2p": 95, "La 5d": 2, "La 4f": 2, "Ti 3d": 1, "the rest": 1}, "shares_within_0.3_eV_of_the_conduction_band_bottom_percent": {"Ti 3d": 91, "O 2p": 4, "La 5d": 3, "La 4f": 2, "the rest": 1}, "shares_of_the_highest_filled_state_percent": {"O 2p": 96, "La 4f": 3, "the rest": 1}, "shares_of_the_lowest_empty_state_percent": {"Ti 3d": 94, "La 5d": 5, "O 2p": 1, "the rest": 1}}, "structure": {"cell": {"a": 16.408, "b": 5.463, "c": 9.528, "beta": 125}, "sites": [["La", "2a", 0, 0, 0], ["La", "2d", 0, 0.5, 0.5], ["La", "4i", 0.1683, 0, 0.5017], ["Ti", "4i", 0.0907, 0, 0.76], ["Ti", "4i", 0.2477, 0, 0.2323], ["Ti", "4i", 0.4182, 0, 0.7553], ["O", "2b", 0, 0.5, 0], ["O", "2c", 0, 0, 0.5], ["O", "4i", 0.1543, 0, 0.9972], ["O", "4i", 0.3293, 0, 0.5001], ["O", "8j", 0.0083, 0.242, 0.2669], ["O", "8j", 0.1591, 0.2511, 0.7263], ["O", "8j", 0.1665, 0.2397, 0.2588]], "relaxed_in": "r²SCAN", "starting_structure": "a calculated one from the Materials Project"}, "ground_state": {"method": "r²SCAN", "program": "our DFT code", "energy_above_hull_meV_per_atom": 31, "magnetic_order": "none"}, "run_times": {"this_property": ["Our DFT code, r²SCAN single point with density of states (28 atoms, 6×6×6 k-mesh, 12×12×12 k-mesh for the density of states): 3.0 min on 16 vCPUs (AMD EPYC)."]}}